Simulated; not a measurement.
{"series": "The La vacancy on Al2La (C15)", "what_changes": "the face", "about": "These values are gathered from the members' own records, and the series may have further members that aren't given here. A pair of members is compared in the methods that have both. The methods disagree on it if two put it in opposite orders, each by more than any stated margin, and it's otherwise too close to tell if one is within that margin. Signs are counted likewise. A percentage is null where the mean size is within the margin. Agreement between methods doesn't show that they're right.", "quantities": [{"quantity": "its migration barrier in the easiest direction, in eV", "methods_and_checks": ["Plane-wave DFT, on the structures of each member's meta-GGA, which began from a learned potential's search. PBEsol and RPBE are single points. A migration barrier is the highest saddle of the lowest route found on which the defect advances without end, over the lowest form that has the same atoms, which needn't lie on that route. The faces are bare and relaxed, and are ideal cuts unless a note says otherwise. A plane's energy here is the mean of an ideal cut's two sides, so a single face of another plane can be lower. This method missed its lab check. The main method differed from 11 measured barriers of a metal's own adatom, on faces of Al, Cu, Ir, Rh and W, by 22% on average (9 too high), and gave no value for 1 more. Our limit for passing is 20%. Vacancies, formation energies and compounds' faces are unchecked."], "members": [{"member": "(100)"}, {"member": "(111)"}, {"member": "(111), in a rearranged cut"}, {"member": "(331)", "note": "Its cell has 102 sites. In r²SCAN the Al adatom on (331) forms for under 0.15 eV, so in equilibrium this face wouldn't stay as it was cut.", "r²SCAN": 1.91, "PBEsol": 2.1, "RPBE": 1.64}]}, {"quantity": "its activation energy in the easiest direction, with its effective formation from the bulk at the exact composition, in eV", "methods_and_checks": ["Plane-wave DFT, on the structures of each member's meta-GGA, which began from a learned potential's search. PBEsol and RPBE are single points. A migration barrier is the highest saddle of the lowest route found on which the defect advances without end, over the lowest form that has the same atoms, which needn't lie on that route. The faces are bare and relaxed, and are ideal cuts unless a note says otherwise. A plane's energy here is the mean of an ideal cut's two sides, so a single face of another plane can be lower. This method missed its lab check. The main method differed from 11 measured barriers of a metal's own adatom, on faces of Al, Cu, Ir, Rh and W, by 22% on average (9 too high), and gave no value for 1 more. Our limit for passing is 20%. Vacancies, formation energies and compounds' faces are unchecked."], "members": [{"member": "(111)"}, {"member": "(111), in a rearranged cut"}, {"member": "(331)", "note": "Its cell has 102 sites. In r²SCAN the Al adatom on (331) forms for under 0.15 eV, so in equilibrium this face wouldn't stay as it was cut.", "r²SCAN": 2.91, "PBEsol": 2.94, "RPBE": 2.6}]}]}